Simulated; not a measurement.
{"formula": "Y2MgGa2", "space_group": "P4/mbm", "property": "relaxed structure and formation energy", "method": {"name": "r²SCAN", "program": "dft", "known_error": "On alloys and other crystals with few anions or none in our tests, it missed measured formation enthalpies by 0.05 eV per atom and volumes by 1.5% on average. Its competing phases and elements may have used any of our builds. Put on one zero, their energies agreed within 0.13 meV per atom in nine of ten, but about one magnetic run in fifty ended in another state."}, "notes": ["A learned potential took the relaxation's first steps, and DFT finished it. No distortion of lower symmetry was looked for, except any that an order of spins or orbitals brings, so the crystal may be unstable against one.", "The hull is built from a list of measured and predicted phases of these elements, in the same method. Most of those were relaxed by a learned potential and then loosely by DFT, which in a few left the potential's cell as it was.", "In our tests the cohesive energies of 22 transition metals missed by 0.4 eV per atom on average, and a compound carries its elements' errors in proportion.", "The states at the Fermi level are averaged over about 0.1 eV.", "The formation energy is relative to hcp Y (ferromagnetic in r²SCAN, unlike the real metal; the moments lower that metal by about 40 meV per Y atom), hcp Mg and α-Ga.", "Our list of phases has no other structure of this formula, so none was compared.", "The relaxed crystal is itself among the listed phases, one from the Materials Project."], "values": {"formation_energy_eV_per_atom": -0.636, "energy_above_hull_meV_per_atom": 18, "cohesive_energy_eV_per_atom": 3.76, "band_gap_eV": 0.0, "states_at_fermi_level_per_eV_per_atom": 0.58, "unenhanced_sommerfeld_coefficient_mJ_per_K2_per_mol_of_atoms": 1.37, "density_g_per_cm3": 4.86, "volume_Å3_per_atom": 23.33, "magnetic_order": "none", "dimensions_of_bonding": 3, "is_polar": false, "nearest_neighbours_Å": {"Ga–Ga": 2.57, "Mg–Ga": 2.94, "Y–Ga": 3.01}, "neighbours": {"Y": "6 Ga (2 at 3.01 and 4 at 3.08 Å), 4 Mg at 3.46 Å and 1 Y at 3.65 Å", "Mg": "4 Ga at 2.94 Å and 8 Y at 3.46 Å [distorted cuboctahedron]", "Ga": "1 Ga at 2.57 Å, 2 Mg at 2.94 Å and 6 Y (2 at 3.01 and 4 at 3.08 Å)"}, "lowest_mixture_of_other_formulas": [{"formula": "YMgGa", "space_group": "P-62m", "share_of_atoms": 0.6, "formation_energy_eV_per_atom": -0.58, "structure_is_from": "the Materials Project"}, {"formula": "YGa", "space_group": "Cmcm", "share_of_atoms": 0.4, "formation_energy_eV_per_atom": -0.764, "structure_is_from": "the Materials Project"}], "energy_above_that_mixture_meV_per_atom": 18}, "structure": {"cell": {"a": 7.407, "c": 4.252}, "sites": [["Y", "4g", 0.1743, 0.6743, 0], ["Mg", "2b", 0, 0, 0.5], ["Ga", "4h", 0.3775, 0.8775, 0.5]], "relaxed_in": "r²SCAN", "before_relaxation": {"source": "a calculated one from the Materials Project", "space_group": "P4/mbm", "cell": {"a": 7.414, "c": 4.236}, "sites": [["Y", "4g", 0.1741, 0.6741, 0], ["Mg", "2b", 0, 0, 0.5], ["Ga", "4h", 0.3774, 0.8774, 0.5]]}}, "notes_on_the_results": {"notes": ["No lower state came from starting with parallel or opposed spins."]}, "run_times": {"relaxation_and_ground_state": ["The learned potential PET-MAD, first guess at the structure, which DFT may not use (10 atoms): 11 s on 4 vCPUs (AMD EPYC).", "r²SCAN single point, 9 runs (10 atoms): from 10 s (160 k-points, light settings) to 43 s (160 k-points, spin-polarised, light settings) on 4 vCPUs (AMD EPYC), summing to 3.0 min.", "r²SCAN single point, 3 runs (20 atoms, 96 k-points, spin-polarised, light settings): 9 to 14 s each on 16 vCPUs (AMD EPYC), summing to 32 s.", "r²SCAN relaxation (10 atoms, 160 k-points, 5 steps): 23 s on 4 vCPUs (AMD EPYC).", "r²SCAN relaxation (10 atoms, 384 k-points, 5 steps): 10 s on 16 vCPUs (AMD EPYC).", "r²SCAN single point with band energies (10 atoms, 192 k-points, bands at 118 k-points): 12 s on 16 vCPUs (AMD EPYC).", "Together these used 29 vCPU-minutes."]}}